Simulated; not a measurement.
{"formula": "YMo2SbO9", "space_group": "C2/c", "property": "point defect", "of": {"defect": "Mo on Sb's site"}, "method": {"name": "r²SCAN supercell at one k-point, searched from several starting structures in PBEsol, corrected for its size, and set against HSE06's band edges", "program": "VASP 6.6.1, with our DFT code for the band edges and the permittivity, and pydefect 0.10.1 for the correction"}, "notes": ["Charges from +3 to −3 were calculated, in a supercell of 52 atoms whose images lie 9.6 Å apart. There, at one mean-value k-point, away from Γ, VASP relaxed 27 defect structures with PBEsol, and then, with r²SCAN, the best at each charge that the defect held. A relaxation stops, often at its first step in the second functional, once it is predicted to gain under 4 meV more in the first or 8 meV in the second, and that gain is counted. One that runs out of steps may have up to 50 meV left. The size correction (after Kumagai and Oba) uses a static permittivity of 9.2 to 13.6 by axis.", "Each charge's spin was chosen at a k-point that splits degenerate levels, and in PBEsol unless another came close there, so a higher one may be the true one. Only the nearest neighbours are listed, so longer bonds may be left out.", "The remaining notes are on the crystal's structure and ground state.", "In a wide-gap oxide of Ti, V, Nb, Ta, Mo or W, the gap in r²SCAN is typically 0 to 15% below the measured edge of absorption, by our tests."], "caution": "Some of these results are doubtful; see the notes after them.", "structure": {"cell": {"a": 12.914, "b": 14.119, "c": 10.712, "beta": 123.86}, "sites": [["Y", "4e", 0, 0.1258, 0.25], ["Y", "4e", 0, 0.6714, 0.25], ["Mo", "8f", 0.1533, 0.1067, 0.0267], ["Mo", "8f", 0.2464, 0.1879, 0.6957], ["Sb", "8f", 0.135, 0.4822, 0.5343], ["O", "8f", 0.0182, 0.4416, 0.6011], ["O", "8f", 0.0806, 0.0147, 0.899], ["O", "8f", 0.0831, 0.2141, 0.9341], ["O", "8f", 0.1176, 0.263, 0.2729], ["O", "8f", 0.1343, 0.0883, 0.176], ["O", "8f", 0.1402, 0.1648, 0.5046], ["O", "8f", 0.1791, 0.269, 0.7549], ["O", "8f", 0.1876, 0.4085, 0.9231], ["O", "8f", 0.2133, 0.4232, 0.2013]], "relaxed_in": "r²SCAN", "starting_structure": "a calculated one from the Materials Project"}, "values": {"stable_charges": null, "transition_levels": null, "formation_energy_with_fermi_level_at_valence_band_top_eV": null, "formation_energy_with_fermi_level_in_mid_gap_eV": null}, "ground_state": {"method": "r²SCAN", "program": "our DFT code", "energy_above_hull_meV_per_atom": 0, "magnetic_order": "none"}, "notes_on_the_results": {"notes": ["The band edges are HSE06's, by our DFT code, 4.2 eV apart. Aligned by the mean electrostatic potential, HSE06's valence-band top lies 0.44 eV below r²SCAN's, and its conduction-band bottom 0.36 eV above r²SCAN's, whose gap is 3.43 eV with the supercell's settings. These values leave out spin–orbit coupling, which hardly changes the ground state's gap. Unless it is said below, a deep level stays put while those edges move, so its depth changes by that edge's shift.", "The defect's levels aren't settled, since at a charge of +3 the whole cell rearranged. Started from the same rearrangement, the perfect supercell gains nothing that matters in PBEsol, so the rearrangement is the defect's own, and reaches too far for this cell.", "The study goes on without counting those runs of the defect, so none of the numbers below is settled. That leaves no calculated state at a charge of +3, though one there may be stable. It may lie far lower, so any formation energy below may be far too high, and any charge beyond those that were calculated is a guess. As the Fermi level rises through the gap, the defect's charge goes from +2 to 0, then −2. (+2/0) lies 2.33 eV above the valence-band top and 1.90 eV below the conduction-band bottom. It takes more than one electron at once (negative U), and there the charge +1 lies 0.36 eV higher. (0/−2) lies 3.98 eV above the valence-band top and 0.24 eV below the conduction-band bottom. It takes more than one electron at once, but there the charge −1 lies 0.02 eV higher, so near that a negative U isn't shown.", "At a charge of +2, with one unpaired electron and 80% of the atoms' spin on one Mo, it has 4 O at 1.73 to 2.00 Å, where Sb had 4 O at 1.99 to 2.27 Å, and lies 0.6 Å off the site, and one Sb atom has moved 0.8 Å away from the defect's site. At a charge of 0, with three unpaired electrons and 87% of the atoms' spin on one Mo, it has 4 O at 1.92 to 2.12 Å, where Sb had 4 O at 1.99 to 2.27 Å, and lies 0.3 Å off the site. At a charge of −2, with one unpaired electron and 58% of the atoms' spin on one Mo, it has 4 O at 1.92 to 2.13 Å, where Sb had 4 O at 1.99 to 2.27 Å, and lies 0.4 Å off the site.", "Formation energy, not settled: 2.34 eV with the Fermi level in mid-gap (−1.89 eV at the valence-band top and 2.28 eV at the conduction-band bottom), under the conditions of growth that favour the defect most, with chemical potentials, counted from the elements at 0 K, of −1.65 eV for Mo and 0.00 eV for Sb, in equilibrium with solid Y₂Mo₃O₁₂ (structure by analogy) and solid MoO₂ from the Materials Project. Under the conditions that favour it least, it costs 0.55 eV more. Where the energy is below zero, the defect would form until it had moved the Fermi level.", "At a charge of +1 the defect can capture a hole from the valence-band top, which frees 2.69 eV. Its luminescence isn't settled, since its levels aren't, so these numbers are only for information. The atoms then move, by 9.0 amu^½ Å in mass-weighted distance, and give 2.01 eV to phonons, so the emission peaks at 0.68 eV. Of that relaxation, 0.51 eV is the correction for the cell's size, mostly for the ions' polarisation beyond it. The motion and its forces are only those within the cell. By the forces that set off that motion, the phonons' mean energy is 36 meV, and so the Huang–Rhys factor is 55. That makes the band 0.64 eV wide at half its height in the cold, and 0.82 eV at 300 K. The two states' parabolas cross 0.06 eV up, which is the classical barrier to capture without light. Any error in HSE06's gap passes into these energies. This capture is at the level (+2/+1), 2.69 eV above the valence-band top and 1.54 eV below the conduction-band bottom. That isn't among the levels above, since the state at a charge of +1 misses being stable by 0.36 eV where it comes nearest. In that state, it has 4 O at 1.71 to 2.02 Å, where Sb had 4 O at 1.99 to 2.27 Å, and lies 0.6 Å off the site, and one O atom has moved 1.1 Å off its site.", "At a charge of +3 at least one starting structure didn't settle, or rearranged the whole cell, and is left out. Where Mo has a partly filled d or f shell, its levels are less sure, since r²SCAN misplaces such a shell. The spin isn't settled, since with one unpaired electron the charge of 0 lies only about 0.01 eV higher than with three. That near the conduction-band bottom, and at so high a charge, (0/−2) may not lie in the gap at all, given the error of the correction for the cell's size.", "These further numbers aren't settled. A state at a charge of +3 isn't counted, since the whole cell rearranged. If it is counted, then by r²SCAN's own states, at +3, +2, +1, 0, −1, −2 and −3, (+3/+2) lies 1.96 eV above the valence-band top."], "on_the_method": {"known_error": "This sort of defect wasn't checked systematically, but donors' levels deeper than 0.1 eV were 0.4 eV from measured ones on average, and anion vacancies' 0.6 eV; formation energies were 0.5 eV off for Schottky and Frenkel pairs, nearly all in halides, and a like calculation of neutral oxygen vacancies was 0.8 eV off."}}, "run_times": {"this_property": ["Our DFT code, r²SCAN single point (52 atoms, 18 k-points): 14 s on 16 vCPUs (AMD EPYC).", "Our DFT code, HSE06 single point with band energies (52 atoms, 8 k-points, bands at 2 k-points): 4.5 min on 32 vCPUs (AMD EPYC).", "Our DFT code, r²SCAN single point with band energies (52 atoms, 3×3×3 k-mesh, bands at 4 k-points): 19 s on 16 vCPUs (AMD EPYC).", "Our DFT code, r²SCAN DFPT Γ-point phonons, permittivity and Born charges with their ground state (52 atoms, 18 k-points, further k-points of its own for the field's response): 5.3 min on 16 vCPUs (AMD EPYC).", "pydefect, finite-size charge corrections, 32 runs: 2 to 3 s each on 4 vCPUs (Intel Xeon), summing to 65 s.", "Its runs, timed or not, include those on the perfect crystal, and any on an element, but not those behind its hull of competing phases."]}}